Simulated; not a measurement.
{"formula": "FePt9Sn2", "space_group": "P4/mmm", "property": "Bader charges", "method": {"name": "r²SCAN, with Bader's analysis of the density", "program": "our DFT code", "known_error": "In our tests on over 100 crystals, our DFT code's and VASP's mean charges of an element differed by 0.01 e in the median, and by about 0.3 e at most, in perchlorates, where our DFT code's match a calculation with all the electrons."}, "notes": ["Sites are numbered by element in the order of the structure's list, and are given only where an element's atoms differ by 0.05 e or more.", "A Bader charge is not an oxidation state: in a salt it's usually smaller, and in an alloy it also counts how the atoms share the space.", "Our own script averages the atoms' charges, and gives any maximum of the density on a bond between two like atoms of a non-metal or metalloid to those atoms.", "Electrons between the atoms, as in an electride, count as an atom's unless the density has a maximum there.", "The values leave out spin–orbit coupling.", "The remaining notes are on the crystal's structure and ground state.", "r²SCAN puts the magnetic metals Cr, Fe and Co too low in energy beside many of their compounds, so one that has been made can seem unstable, most of all where that element is among its competing phases.", "r²SCAN can give a metal moments that are too large, or that the real one lacks, and can choose the wrong order."], "values": {"mean_charges_e": {"Fe": 1.08, "Pt": -0.4, "Sn": 1.24}, "charges_of_unlike_sites_e": {"Pt1": -0.29, "Pt2": -0.39, "Pt3": -0.45, "Pt4": -0.39}, "mean_basin_volumes_Å3": {"Fe": 9.6, "Pt": 17.0, "Sn": 13.5}}, "structure": {"cell": {"a": 3.976, "c": 11.969}, "sites": [["Fe", "1a", 0, 0, 0], ["Pt", "1c", 0.5, 0.5, 0], ["Pt", "2e", 0, 0.5, 0.5], ["Pt", "2h", 0.5, 0.5, 0.3301], ["Pt", "4i", 0, 0.5, 0.1573], ["Sn", "2g", 0, 0, 0.3275]], "relaxed_in": "r²SCAN", "starting_structure": "a calculated one from the Alexandria database"}, "ground_state": {"method": "r²SCAN", "program": "our DFT code", "energy_above_hull_meV_per_atom": 7, "magnetic_order": "antiferromagnetic"}, "run_times": {"this_property": ["Our DFT code, r²SCAN single point with Bader charges (24 atoms, 300 k-points, spin-polarised): 86 s on 16 vCPUs (AMD EPYC)."]}}